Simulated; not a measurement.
{"formula": "Rb3SmTm2S6", "space_group": "C2/m", "property": "refractive index and optical absorption", "method": {"name": "r²SCAN+rVV10 by independent particles, moved to HSE06's gap, without excitons, local fields, phonons or spin–orbit coupling", "program": "our DFT code", "known_error": "We have no test with 4f electrons held in the core, and in our tests on 54 other crystals with direct gaps over 1.2 eV, it missed the refractive index measured below the gap by 3% on average."}, "notes": ["The 4f electrons of Sm and Tm are held in the core, so every transition from or to them is missing, and the real crystal can absorb light below these onsets.", "The onsets share the error of HSE06's gap. In our tests on six semiconductors with 4f electrons in the core, HSE06's gap was narrower than the measured one, mostly an edge of absorption, by 0.35 eV on average and by up to 0.6.", "Coordinates of k are in the reciprocal axes of the conventional cell.", "The remaining notes are on the crystal's structure and ground state.", "Sm and Tm are calculated as trivalent, with their 4f electrons held in the core, so those moments and levels are left out. Their PAW files are pslibrary's, regenerated with an added f projector that was set by agreement with VASP.", "Sm's empty 4f level may really lie below the conduction band, and narrow the gap. Tm's empty 4f level may really lie below the conduction band, and narrow the gap.", "The gap in r²SCAN+rVV10 is usually too narrow, unless a real 4f level lies inside it."], "values": {"refractive_index_at_long_wavelengths": 2.15, "electronic_permittivity": 4.62, "refractive_index_at_589_nm": 2.25, "refractive_index_at_589_nm_by_polarisation": {"perpendicular to the ab plane": 2.17, "along b": 2.28, "along a": 2.28}, "birefringence_at_long_wavelengths": 0.086, "birefringence_at_589_nm": 0.108, "abbe_number": 16, "onset_of_direct_absorption_at_1_per_μm_eV": 3.86, "onset_above_band_gap_eV": 0.67, "onset_of_direct_absorption_at_10_per_μm_eV": 3.94, "direct_absorption_at_589_nm_per_μm": 0, "efficiency_of_an_ideal_solar_cell_0.5_μm_thick_by_direct_absorption_percent": 0.2}, "structure": {"cell": {"a": 6.98, "b": 12.089, "c": 7.957, "beta": 107.02}, "sites": [["Rb", "2a", 0, 0, 0], ["Rb", "4g", 0, 0.3352, 0], ["Sm", "2d", 0, 0.5, 0.5], ["Tm", "4h", 0, 0.1668, 0.5], ["S", "4i", 0.222, 0, 0.6928], ["S", "8j", 0.2357, 0.3288, 0.6935]], "relaxed_in": "r²SCAN+rVV10", "starting_structure": "a calculated one from the Alexandria database"}, "ground_state": {"method": "r²SCAN+rVV10", "program": "our DFT code", "energy_above_hull_meV_per_atom": 3, "magnetic_order_without_4f_moments": "none"}, "notes_on_the_results": {"notes": ["Every transition is moved up by 0.63 eV, which makes the least direct gap 3.60 eV, as in HSE06. The band gap in HSE06 is 3.20 eV, and without phonons nothing is absorbed between the two.", "The transition across r²SCAN+rVV10's least direct gap, at a point near k = (0.49, 0.35, −0.47), is weak: its Kane energy 2|p|²/m is 0.01 eV, as a mean over polarisations. The first transition at that point whose mean Kane energy is 1 eV or more lies 0.34 eV higher.", "The polarisations' onsets lie close together: their spread, from where one reaches 1 per μm to where all do, is 0.01 eV.", "Up to 11 eV, the mean ε₂, smoothed by 0.1 eV, has peaks of 6.8 at 4.7 eV, 7.5 at 7.1 eV and 6.9 at 8.0 eV.", "Sunlight (AM1.5G) offers 1.1 mA/cm² above the band gap of 3.20 eV, of which a film 500 nm thick on a mirror, with no reflection at its front, absorbs 0.1 by direct transitions. With only the radiative loss of a perfect absorber with that gap, a film's efficiency would be 0.2%. With so indirect a gap a real film also absorbs with a phonon's help, as silicon does, and could be far more efficient."]}, "run_times": {"this_property": ["Our DFT code, HSE06 single point with band energies (12 atoms, 30 k-points, bands at 5 k-points): 4.0 min on 16 vCPUs (Intel Xeon).", "Our DFT code, r²SCAN+rVV10 single point with independent-particle optics (12 atoms, 63 k-points, 121 bands, k·p interpolation between the k-points): 2.0 min on 4 vCPUs (Intel Xeon).", "Our DFT code, r²SCAN+rVV10 single point with independent-particle optics (12 atoms, 63 k-points, 1 k-point for the optics, 41 empty bands): 49 s on 4 vCPUs (Intel Xeon).", "Together these used 75 vCPU-minutes."]}}